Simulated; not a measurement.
{"formula": "CoFeTe4", "space_group": "P2/m", "property": "relaxed structure and formation energy", "method": {"name": "r²SCAN+rVV10", "program": "dft", "known_error": "On layered crystals in our tests, it missed measured formation enthalpies by 0.08 eV per atom and volumes by 1.9% on average. Its competing phases and elements may have used any of our builds. Put on one zero, their energies agreed within 0.13 meV per atom in nine of ten, but about one magnetic run in fifty ended in another state."}, "notes": ["A learned potential took the relaxation's first steps, and DFT finished it. No distortion of lower symmetry was looked for, except any that an order of spins or orbitals brings, so the crystal may be unstable against one.", "The values with spin–orbit coupling rest on a further run, with no atom moved and the spins started along c. All the others leave it out.", "The hull is built from a list of measured and predicted phases of these elements, in the same method. Most of those were relaxed by a learned potential and then loosely by DFT, which in a few left the potential's cell as it was.", "In our tests the cohesive energies of 22 transition metals missed by 0.4 eV per atom on average, and a compound carries its elements' errors in proportion.", "The states at the Fermi level are averaged over about 0.1 eV.", "A label such as Te1 counts that element's sites, in the structure's order.", "Our list of phases has no other structure of this formula, so none was compared.", "r²SCAN+rVV10 can give a metal moments that are too large, or that the real one lacks, and can choose the wrong order."], "values": {"formation_energy_eV_per_atom": -0.099, "energy_above_hull_meV_per_atom": 49, "cohesive_energy_eV_per_atom": 3.42, "band_gap_eV": 0.0, "states_at_fermi_level_per_eV_per_atom": 0.38, "unenhanced_sommerfeld_coefficient_mJ_per_K2_per_mol_of_atoms": 0.91, "density_g_per_cm3": 7.38, "volume_Å3_per_atom": 23.45, "magnetic_order": "antiferromagnetic", "kind_of_order_is_decided_in_this_method": true, "net_moment_μB_per_formula_unit": 0.0, "formation_energy_with_spin_orbit_eV_per_atom": -0.098, "band_gap_with_spin_orbit_eV": 0.0, "states_at_fermi_level_with_spin_orbit_per_eV_per_atom": 0.38, "dimensions_of_bonding": 2, "is_polar": false, "nearest_neighbours_Å": {"Co–Te": 2.54, "Fe–Te": 2.62}, "neighbours": {"Co": "6 Te (2 at 2.54 and 4 at 2.55 Å) [CoTe₆ octahedron, angles 84 to 96°]", "Fe": "6 Te (4 at 2.62 and 2 at 2.64 Å) [FeTe₆ octahedron, angles 83 to 97°]", "Te1": "1 Co at 2.54 Å and 2 Fe at 2.62 Å", "Te2": "2 Co at 2.55 Å and 1 Fe at 2.64 Å"}, "shortest_distances_of_other_pairs_Å": {"Co–Co": 3.8, "Fe–Fe": 3.8, "Co–Fe": 3.84}, "lowest_mixture_of_other_formulas": [{"formula": "CoTe2", "space_group": "Pnnm", "share_of_atoms": 0.5, "formation_energy_eV_per_atom": -0.192, "structure_is_from": "the Materials Project"}, {"formula": "FeTe2", "space_group": "Pnnm", "share_of_atoms": 0.5, "formation_energy_eV_per_atom": -0.103, "structure_is_from": "the Materials Project"}], "energy_above_that_mixture_meV_per_atom": 49}, "structure": {"cell": {"a": 5.559, "b": 3.798, "c": 6.665, "beta": 91.09}, "sites": [["Co", "1a", 0, 0, 0], ["Fe", "1f", 0, 0.5, 0.5], ["Te", "2m", 0.2443, 0, 0.3267], ["Te", "2n", 0.2407, 0.5, 0.8456]], "relaxed_in": "r²SCAN+rVV10", "before_relaxation": {"source": "a calculated one from the Alexandria database", "space_group": "P2/m", "cell": {"a": 5.715, "b": 3.731, "c": 6.602, "beta": 90.7}, "sites": [["Co", "1a", 0, 0, 0], ["Fe", "1f", 0, 0.5, 0.5], ["Te", "2m", 0.2434, 0, 0.3286], ["Te", "2n", 0.2358, 0.5, 0.8354]]}}, "notes_on_the_results": {"notes": ["Through its 6 Te, Co shares edges with 2 Co and 4 Fe. Through its 6 Te, Fe shares edges with 4 Co and 2 Fe.", "The strongest bonds, judged by their lengths, form layers, and the shortest contact between those is Te–Te at 3.51 Å.", "The formation energy is relative to ferromagnetic fcc Co (lower in r²SCAN+rVV10 than its usual form), ferromagnetic bcc Fe and trigonal Te.", "The relaxed crystal is itself among the listed phases, one built by analogy with a form of NiCoTe₄."]}, "run_times": {"relaxation_and_ground_state": ["The learned potential PET-OMat, first guess at the structure, which DFT may not use (6 atoms): 8 s on 4 vCPUs (AMD EPYC).", "r²SCAN+rVV10 single point, 6 runs (6 atoms): from 10 s (224 k-points, light settings) to 30 s (224 k-points, spin-polarised, light settings) on 4 vCPUs (AMD EPYC), summing to 2.0 min.", "r²SCAN+rVV10 single point, 19 runs (spin-polarised, light settings): from 6 s (6 atoms, 240 k-points) to 32 s (24 atoms, 56 k-points) on 16 vCPUs, summing to 4.9 min.", "r²SCAN+rVV10 relaxation, 5 runs (spin-polarised): from 19 s (6 atoms, 280 k-points, 8 steps) to 64 s (12 atoms, 144 k-points, 10 steps) on 16 vCPUs, summing to 3.7 min.", "r²SCAN+rVV10 single point with band energies (12 atoms, 336 k-points, bands at 222 k-points, spin-polarised): 76 s on 16 vCPUs (AMD EPYC).", "r²SCAN+rVV10 single point with density of states (12 atoms, 75 k-points, 600-point k-mesh for the density of states, spin-polarised): 38 s on 16 vCPUs (AMD EPYC).", "r²SCAN+rVV10+SOC single point with density of states (12 atoms, 75 k-points, 600-point k-mesh for the density of states): 2.1 min on 16 vCPUs (AMD EPYC).", "Together these used 3.5 vCPU-hours."]}}